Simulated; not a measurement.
{"step": "H in the O vacancy → the vacancy + H on a nearby anion, in a cell of charge +1", "site": "a vacancy of O", "place": "2.1 Å into the amorphous Al₂O₃ from interface 1, monolayer MoS₂ under amorphous Al₂O₃", "stack": "amorphous Al₂O₃ on monolayer MoS₂", "series": ["the reactions of one O vacancy (at O167, a vacancy of O) in a stack of amorphous Al₂O₃ on monolayer MoS₂, by the reagent", "the step H in the O vacancy → the vacancy + H on a nearby anion, in a cell of charge +1, at the O vacancy of amorphous Al₂O₃ in a stack of amorphous Al₂O₃ on monolayer MoS₂, by its depth at interface 1, monolayer MoS₂ under amorphous Al₂O₃"], "model": "The clean cell has 210 atoms and is 12.7 × 11.0 Å in the plane. It repeats 6 Å of monolayer MoS₂ and 13 Å of amorphous Al₂O₃, with no vacuum. The periodic stack alternates unstrained monolayer MoS₂ with amorphous Al₂O₃, whose outermost O atoms are 11 Å apart, across van der Waals gaps. The oxide's faces have 2.9 hydroxyl groups per nm². The oxide was melted and quenched alone, between flat walls, on the learned potential NEP89, and then annealed on the learned potential PET-MAD, while a restraint kept the film from polarising along the normal. This one was chosen from 8 that r²SCAN+rVV10 relaxed, by their energies, gaps, built-in fields and odd coordinations. r²SCAN+rVV10 aged it by keeping whichever of 168 local disturbances lowered it, and relaxed its atoms and its period. It is one model of many possible local structures. The disorder of so small a cell leaves a built-in field of about 0.4 V/nm in the film, in HSE06, which shifts its levels with depth.", "method": "Plane-wave PAW DFT in our DFT code, with waves that fade out about a cutoff of 510 eV and end at 561, the one k-point (¼, ¼, ¼) and 0.01 eV of Gaussian smearing. A model of springs sketched routes for this step, with its possible partners and the sides from which they meet. A learned potential followed those, and proposed 4 routes. The meta-GGA r²SCAN took a single point at each one's top, and relaxed the ends of each, with all atoms free in a fixed lattice. It ran a climbing-image nudged elastic band of five inner images on 2 of them, and the one with about the lowest top is given, with a preference for the named bonds and for low ends. The screened hybrid HSE06 then relaxed that route's ends and band again. The values in the double range-separated hybrid HISS are single points on HSE06's structures. In this stack r²SCAN has rVV10 and HSE06 has D3(BJ), and the others have no dispersion. A charge's periodic images are removed by this study's own solution of Komsa and Pasquarello's model for layered dielectrics. A band edge is the bulk's in the same functional, lined up by the potential in its layer. In the model that corrects for periodic images, the sheet has its bulk crystal's permittivities over one layer's spacing, and a further 0.6 Å of vacuum, with smoothed edges, parts it from the insulator on each side. That width was fitted to the far atoms' potentials in 58 charged states of such stacks with glasses, and in five with h-BN. Every functional's start, top and end were solved with a search for lower electronic states. This is one step at one site of one model, and another mechanism can be lower. The energies have no vibrations, tunnelling or temperature.", "known_errors": "Against 10 measured activation energies of H₂'s reaction with dangling bonds and of the H's loss, with zero-point terms, HSE06 was 0.35 eV off on average (16% of their size). That missed our marks, but beat predicting no change between like cases. The others' mean misses were: HISS 0.36 eV (17%), r²SCAN 0.39 eV (18%). At the Si and Ge of a channel, its barriers counted from H₂ in the gas were on average 0.33 eV too low (21%), and its energies to free an H atom 0.48 eV too high (18%). Some of the measured barriers count from H₂ dissolved in the oxide, which could move that first error by 0.1 eV (6%) either way. Those are all in Si, SiGe, SiC or SiO₂, and no other material's, passivant's or step's energy was checked. In 162 cases drawn at random, a wider search from another seed found a top over 0.1 eV lower in r²SCAN for 11, by up to 1.05 eV (65% of its barrier). In 124 cases, VASP's r²SCAN barrier on the same structures differed by 0.01 eV on average (0.9%).", "notes": ["In HSE06 and r²SCAN the program warned that an end may lie above its minimum, which would make the barrier from it too low.", "In HSE06 and r²SCAN an atom over 5 Å away moves by over 0.4 Å between the ends, so the energies may include a change in the stack itself.", "In r²SCAN the path dips at least 0.08 eV under its start on that side of the top, so the barrier from that dip is higher."], "conventions": "The reaction energy is the end's less the start's. Each is this route's own local minimum, with the reactants or the products side by side, and their lowest form can lie well under it. Atoms keep their numbers in the clean stack, but for added ones and the site's own H, which follow those, and z runs across the layers. Each near atom is given in one periodic image, so a bond may cross the cell's edge. An IAO charge is an atom's charge in our DFT code's intrinsic atomic orbitals. This thin cell's gap is wider than the bulk's, so it can hold a carrier on atoms that it would leave in a thick layer.", "bonds_in_HSE06": {"broken": ["Al52–O163", "Al52–H211", "Al61–O116", "Al73–O190", "Al80–O120", "Al80–O126", "Al91–H211", "Al103–O159"], "formed": ["Al52–Al91", "Al58–O141", "Al64–O137", "O159–H211"]}, "barrier_eV": {"HSE06": 2.31, "HISS": 2.52, "r²SCAN": 2.35}, "reverse_barrier_eV": {"HSE06": 1.54, "HISS": 1.68, "r²SCAN": 1.34}, "reaction_energy_eV": {"HSE06": 0.78, "HISS": 0.85, "r²SCAN": 1.01}, "agreement_of_the_functionals": {"spread_of_the_barrier": "0.21 eV, or 9% of HSE06's barrier", "all_give_the_reaction_energy_one_sign": true}, "paths": {"HSE06": {"distance_along_it_angstrom": [0.0, 2.29, 4.36, 6.43, 8.29, 10.11, 12.03], "uncorrected_energy_eV": [0.0, -0.04, 2.37, 1.44, 0.99, 1.04, 0.81], "lengths_angstrom": {"Al52–Al91": [3.44, 3.24, 3.01, 2.83, 2.75, 2.75, 2.71], "Al52–O163": [1.97, 1.95, 1.92, 2.15, 2.16, 2.79, 3.02], "Al52–H211": [1.9, 1.83, 1.75, 2.19, 2.31, 2.33, 2.35], "Al58–O141": [2.79, 2.09, 2.05, 2.12, 2.05, 2.07, 2.05], "Al61–O116": [2.03, 2.19, 2.3, 2.22, 2.32, 2.35, 2.37], "Al64–O137": [2.57, 2.58, 2.59, 2.49, 2.55, 2.44, 2.25], "Al73–O190": [2.22, 2.87, 3.02, 2.87, 3.04, 2.9, 2.92], "Al80–O120": [2.25, 2.83, 3.02, 2.85, 3.03, 2.88, 2.92], "Al80–O126": [2.02, 3.24, 3.57, 3.2, 3.51, 2.92, 3.05], "Al91–H211": [1.67, 1.65, 1.98, 3.16, 4.39, 4.38, 4.29], "Al103–O159": [1.95, 2.94, 3.39, 3.05, 3.25, 3.23, 3.39], "O159–H211": [2.91, 2.72, 1.24, 0.97, 0.98, 0.98, 0.98]}}, "r²SCAN": {"distance_along_it_angstrom": [0.0, 1.66, 3.15, 4.96, 7.12, 8.76, 11.07], "uncorrected_energy_eV": [0.0, 0.0, -0.08, 2.39, 1.44, 1.22, 1.03], "lengths_angstrom": {"Al52–Al91": [3.43, 3.38, 3.21, 3.05, 2.81, 2.76, 2.72], "Al52–O163": [1.97, 1.91, 1.95, 1.94, 2.12, 2.33, 3.03], "Al52–H211": [1.89, 1.89, 1.82, 1.76, 2.33, 2.32, 2.36], "Al58–O141": [2.76, 2.48, 2.08, 2.09, 2.08, 2.07, 2.05], "Al61–O116": [2.03, 2.06, 2.22, 2.17, 2.25, 2.32, 2.35], "Al64–O137": [2.58, 2.59, 2.57, 2.4, 2.48, 2.51, 2.19], "Al73–O190": [2.26, 2.7, 2.93, 2.91, 2.9, 2.95, 2.93], "Al80–O120": [2.27, 2.64, 2.89, 2.88, 2.9, 2.92, 2.92], "Al80–O126": [2.04, 3.11, 3.34, 3.3, 3.3, 3.21, 3.08], "Al91–H211": [1.68, 1.66, 1.66, 2.04, 3.6, 4.43, 4.29], "Al103–O159": [1.95, 2.02, 3.07, 3.15, 3.15, 3.16, 3.38], "O159–H211": [2.91, 2.91, 2.72, 1.24, 0.97, 0.99, 0.98]}}}, "hydrogen's_vibrations_in_r²SCAN": {"moving_atoms_with_all_others_held": ["H211"], "harmonic_modes_per_cm": {"start": [728, 855, 1704], "top": ["1164i", 999, 1703], "end": [841, 1073, 3211]}, "zero_point_energy_to_add_eV": {"barrier": {"H": -0.036, "D": -0.026}, "reverse_barrier": {"H": -0.15, "D": -0.106}, "reaction_energy": {"H": 0.114, "D": 0.081}}}, "rates": {"about": "Estimates as (kT/h) exp(−barrier/kT), with any zero-point term above, and with no entropy or tunnelling. They are for atoms that already lie as at that end, so the supply of a reactant isn't in them. A barrier under 0.15 eV has none, nor has a path with no top between its ends, or an end that is held or that lies over a dip. The isotope ratio is from the harmonic partition functions of the modes above. An error of 0.1 eV is a factor of 18 at 125 °C, and of 6 at 400 °C.", "forward at 125 °C": {"log10_per_second": {"HSE06": -15.9, "HISS": -18.5, "r²SCAN": -16.4}, "spread_in_decades": 2.6, "rate_over_that_with_D_for_every_moving_H": 1.5}, "forward at 400 °C": {"log10_per_second": {"HSE06": -3.9, "HISS": -5.5, "r²SCAN": -4.2}, "spread_in_decades": 1.6, "rate_over_that_with_D_for_every_moving_H": 1.5}, "reverse at 125 °C": {"log10_per_second": {"HSE06": -4.7, "HISS": -6.4, "r²SCAN": -2.1}, "spread_in_decades": 4.3, "rate_over_that_with_D_for_every_moving_H": 3.8}, "reverse at 400 °C": {"log10_per_second": {"HSE06": 2.7, "HISS": 1.7, "r²SCAN": 4.2}, "spread_in_decades": 2.5, "rate_over_that_with_D_for_every_moving_H": 2.3}}, "electrons_in_HSE06": {"gap of monolayer MoS₂, eV": 2.12, "start": {"iao_charges": {"H211": -0.26, "Al91": 1.25, "Al52": 1.29, "Al88": 1.35, "O159": -0.88}}, "top": {"iao_charges": {"H211": 0.19, "Al91": 0.93, "Al52": 1.16, "Al88": 1.33, "O159": -0.82}, "localised orbitals over the valence edge of monolayer MoS₂": [{"eV": 0.28, "spin": "both", "filling": 1.0, "largest_shares": {"H211": 0.23, "Al91": 0.2, "O159": 0.17, "Al52": 0.1}}]}, "end": {"iao_charges": {"H211": 0.38, "Al91": 0.96, "Al52": 0.92, "Al88": 1.33, "O159": -0.79}, "localised orbitals over the valence edge of monolayer MoS₂": [{"eV": -0.45, "spin": "both", "filling": 1.0, "largest_shares": {"Al52": 0.17, "Al91": 0.15, "Mo20": 0.04, "Mo26": 0.03}}]}}, "ends_in_HSE06": {"start": [{"atom": "H211", "bonds_angstrom": {"Al91": 1.673, "Al52": 1.895}, "bond_angles_degrees": [149.1]}, {"atom": "Al91", "bonds_angstrom": {"H211": 1.673, "O109": 1.742, "O131": 1.766, "O202": 1.777}, "bond_angles_degrees": [99.1, 104.3, 105.6, 111.0, 116.4, 119.9]}, {"atom": "Al52", "bonds_angstrom": {"O159": 1.783, "O193": 1.813, "H211": 1.895, "O127": 1.915, "O163": 1.971}}, {"atom": "Al88", "bonds_angstrom": {"O140": 1.754, "O127": 1.796, "O134": 1.802, "O124": 1.805}, "bond_angles_degrees": [86.1, 97.0, 102.3, 107.0, 123.3, 137.1]}, {"atom": "O159", "bonds_angstrom": {"Al52": 1.783, "Al103": 1.949, "Al76": 1.952}, "bond_angles_degrees": [107.5, 119.7, 128.8]}], "end": [{"atom": "H211", "bonds_angstrom": {"O159": 0.98}}, {"atom": "Al91", "bonds_angstrom": {"O109": 1.806, "O202": 1.818, "O131": 1.833, "Al52": 2.714}, "bond_angles_degrees": [98.6, 102.7, 104.1, 104.3, 110.6, 133.0]}, {"atom": "Al52", "bonds_angstrom": {"O127": 1.786, "O193": 1.815, "O159": 1.841, "Al91": 2.714}, "bond_angles_degrees": [95.3, 97.7, 100.7, 101.7, 114.2, 137.5]}, {"atom": "Al88", "bonds_angstrom": {"O140": 1.764, "O127": 1.764, "O134": 1.793, "O124": 1.798}, "bond_angles_degrees": [88.8, 100.0, 102.5, 107.0, 115.5, 138.6]}, {"atom": "O159", "bonds_angstrom": {"H211": 0.98, "Al52": 1.841, "Al76": 1.888}, "bond_angles_degrees": [108.8, 113.1, 124.9]}]}, "near_atoms_in_HSE06_angstrom": {"start": {"H211": [0.49, -0.25, -1.12], "O159": [-0.47, 1.7, 0.83], "Al52": [-0.05, 1.56, -0.9], "Al91": [1.46, -1.52, -0.64], "O131": [1.07, -1.75, 1.07], "Al65": [0.78, -0.38, 2.22], "O127": [-1.7, 0.78, -1.48], "Al88": [-2.23, -0.9, -1.13], "Al76": [-2.08, 0.84, 1.5], "O140": [-2.51, -0.68, 0.58], "O177": [1.99, 0.64, 1.46], "O163": [1.88, 1.98, -0.98], "O150": [-0.9, -0.06, 2.67], "Al70": [2.89, 0.82, -0.03], "O202": [3.05, -0.76, -0.83], "O124": [-1.57, -2.57, -1.35], "O109": [1.26, -3.09, -1.38], "O193": [-0.43, 2.99, -1.94], "O182": [-3.23, 1.99, 0.61], "Al63": [-3.19, 1.88, -1.16], "H206": [-0.64, 2.74, -2.85], "O183": [-0.39, 4.15, 0.28], "O111": [1.26, 2.44, 2.98], "Al103": [0.48, 3.25, 1.54], "Al73": [2.97, 2.02, 2.34], "Al105": [-1.37, 4.43, -1.18], "O190": [2.19, 3.65, 1.06], "O116": [-0.07, 4.74, 2.67], "O137": [-2.15, -5.13, -0.22], "O126": [4.2, 4.14, -0.29], "Al61": [-1.96, 4.67, 3.43], "O120": [4.39, 3.22, 2.59], "Al64": [-4.24, 4.94, -1.4], "Al80": [3.58, 4.99, 1.44], "Al58": [1.76, -3.61, 6.82], "O141": [-0.02, -2.66, 8.74]}, "top, those over 0.1 Å from the start": {"H211": [0.0, 0.0, 0.0], "O159": [-0.38, 0.95, 0.69], "Al52": [0.14, 1.43, -1.0], "Al91": [1.35, -1.3, -0.66], "O131": [1.04, -1.65, 1.11], "Al65": [0.7, -0.23, 2.19], "O127": [-1.66, 0.73, -1.6], "Al88": [-2.14, -0.95, -1.17], "Al76": [-2.11, 0.66, 1.51], "O140": [-2.5, -0.81, 0.55], "O177": [2.12, 0.66, 1.63], "O163": [1.92, 2.12, -0.77], "O150": [-0.96, -0.04, 2.82], "Al70": [2.96, 0.92, 0.08], "O202": [3.03, -0.62, -0.82], "O109": [1.26, -2.94, -1.35], "O193": [-0.27, 2.93, -1.91], "O182": [-3.08, 1.91, 0.61], "Al63": [-3.07, 1.82, -1.19], "O183": [-0.16, 3.99, 0.46], "O111": [1.6, 2.69, 2.93], "Al103": [1.15, 3.83, 1.65], "Al73": [3.24, 1.79, 2.55], "Al105": [-1.16, 4.33, -1.06], "O190": [2.65, 4.24, 0.88], "O116": [0.2, 4.92, 2.74], "O137": [-1.97, -5.29, -0.12], "O126": [4.44, 3.41, -1.14], "O120": [4.58, 3.0, 2.88], "Al64": [-4.06, 4.83, -1.38], "Al80": [3.7, 5.59, 1.59], "Al58": [1.57, -3.49, 7.05], "O141": [0.23, -2.79, 8.43]}, "end, those over 0.1 Å from the start": {"H211": [-0.64, 2.3, 0.72], "O159": [-0.78, 1.34, 0.57], "Al52": [-0.31, 0.94, -1.16], "Al91": [1.24, -1.26, -0.76], "O131": [0.96, -1.63, 1.01], "Al65": [0.68, -0.27, 2.14], "O127": [-1.97, 0.57, -1.7], "Al88": [-2.35, -1.08, -1.2], "Al76": [-2.29, 0.66, 1.47], "O140": [-2.61, -0.83, 0.53], "O177": [1.9, 0.82, 1.43], "O163": [2.38, 2.3, -1.11], "O150": [-1.01, -0.05, 2.65], "Al70": [2.89, 1.01, -0.07], "O202": [2.94, -0.61, -0.82], "O124": [-1.68, -2.74, -1.4], "O109": [1.18, -2.94, -1.41], "O193": [-0.1, 2.63, -1.76], "O182": [-3.35, 1.87, 0.59], "Al63": [-3.3, 1.76, -1.21], "H206": [0.89, 2.7, -1.65], "O183": [-0.21, 3.94, 0.52], "O111": [1.55, 2.75, 2.92], "Al103": [1.16, 3.91, 1.65], "Al73": [3.13, 1.84, 2.47], "Al105": [-1.06, 4.13, -1.11], "O190": [2.64, 4.2, 0.82], "O116": [0.19, 4.99, 2.69], "O137": [-2.09, -5.45, -0.18], "O126": [4.71, 4.1, -1.02], "O120": [4.47, 3.05, 2.8], "Al64": [-3.86, 4.78, -1.34], "Al80": [3.64, 5.52, 1.47], "Al58": [1.57, -3.46, 6.98], "O141": [0.25, -2.76, 8.38]}}, "other_routes_in_r²SCAN": ["Its top lies 0.29 eV over the given one's."], "run_times": ["r²SCAN relaxation in our DFT code (210 atoms): 71 s on 16 vCPUs (AMD EPYC).", "r²SCAN single point with a search for lower states in our DFT code, 4 runs (210 atoms): 210 to 475 s each on 16 vCPUs (AMD EPYC, Intel Xeon).", "sketches of the reaction's routes from a model of springs: 4 s on 2 vCPUs (AMD EPYC).", "searches for saddles and their ends with a learned potential, and not DFT (210 atoms): 42 s on one shared H100.", "r²SCAN single point in our DFT code, 4 runs (210 atoms): 32 to 59 s each on 16 vCPUs (AMD EPYC, Intel Xeon, Intel Xeon 6975P-C).", "r²SCAN relaxation of a reaction's end in our DFT code, 8 runs (210 atoms): 129 to 313 s each on 16 vCPUs (AMD EPYC, AMD EPYC 9755, Intel Xeon, Intel Xeon 6975P-C).", "r²SCAN elastic band in our DFT code, 2 runs (210 atoms): 1,166 to 2,337 s each on 16 vCPUs (AMD EPYC, Intel Xeon Platinum 8488C).", "HSE06 relaxation in our DFT code (210 atoms): 489 s on 16 vCPUs (AMD EPYC).", "HSE06 single point with a search for lower states in our DFT code (210 atoms): 40 s on one H200.", "HSE06 relaxation of a reaction's end in our DFT code, 2 runs (210 atoms): 441 to 522 s each on 16 vCPUs (Intel Xeon).", "HSE06 elastic band in our DFT code (210 atoms): 4,150 s on 16 vCPUs (AMD EPYC).", "HSE06 single point with a search for lower states in our DFT code, 3 runs (210 atoms): 1,303 to 3,852 s each on 16 vCPUs (AMD EPYC, Intel Xeon).", "HISS single point with a search for lower states in our DFT code, 3 runs (210 atoms): 1,351 to 1,778 s each on 16 vCPUs (AMD EPYC, Intel Xeon).", "HISS single point with a search for lower states in our DFT code (210 atoms): 93 s on one H200.", "r²SCAN displacements of hydrogen in our DFT code, 3 runs (210 atoms): 189 to 362 s each on 16 vCPUs (Intel Xeon)."]}